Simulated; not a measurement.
{"formula": "V8Al3", "space_group": "C2/m", "property": "relaxed structure and formation energy", "method": {"name": "r²SCAN", "program": "dft", "known_error": "On magnetic metals in our tests, it missed measured formation enthalpies by 0.08 eV per atom and volumes by 2% on average. Its competing phases and elements may have used any of our builds. Put on one zero, their energies agreed within 0.13 meV per atom in nine of ten, but about one magnetic run in fifty ended in another state."}, "notes": ["A learned potential took the relaxation's first steps, and DFT finished it. No distortion of lower symmetry was looked for, except any that an order of spins or orbitals brings, so the crystal may be unstable against one.", "The hull is built from a list of measured and predicted phases of these elements, in the same method. Most of those were relaxed by a learned potential and then loosely by DFT, which in a few left the potential's cell as it was.", "In our tests the cohesive energies of 22 transition metals missed by 0.4 eV per atom on average, and a compound carries its elements' errors in proportion.", "The states at the Fermi level are averaged over about 0.1 eV.", "A label such as V1 counts that element's sites, in the structure's order.", "The formation energy is relative to bcc V and fcc Al.", "Our list of phases has no other structure of this formula, so none was compared.", "r²SCAN can give a metal moments that are too large, or that the real one lacks, and can choose the wrong order."], "values": {"formation_energy_eV_per_atom": -0.176, "energy_above_hull_meV_per_atom": 105, "cohesive_energy_eV_per_atom": 4.55, "band_gap_eV": 0.0, "states_at_fermi_level_per_eV_per_atom": 0.85, "unenhanced_sommerfeld_coefficient_mJ_per_K2_per_mol_of_atoms": 2.01, "density_g_per_cm3": 5.35, "volume_Å3_per_atom": 13.78, "magnetic_order": "antiferromagnetic", "kind_of_order_is_decided_in_this_method": true, "net_moment_μB_per_formula_unit": 0.0, "dimensions_of_bonding": 3, "is_polar": false, "nearest_neighbours_Å": {"V–V": 2.48, "Al–Al": 2.57}, "neighbours": {"V1": "5 V (2 at 2.50, 1 at 2.55 and 2 at 2.57 Å) and 6 Al (2 at 2.78, 3 at 2.80 and 1 at 2.82 Å)", "V2": "9 V at 2.50 to 3.05 Å and 4 Al (2 at 2.71 and 2 at 3.01 Å)", "V3": "12 V at 2.50 to 3.05 Å and 1 Al at 2.69 Å", "V4": "5 V (1 at 2.48, 2 at 2.50 and 2 at 2.57 Å) and 6 Al at 2.72 to 2.86 Å", "Al1": "2 Al at 2.57 Å and 12 V at 2.75 to 2.85 Å", "Al2": "2 Al at 2.57 Å and 11 V at 2.69 to 3.01 Å"}, "lowest_mixture_of_other_formulas": [{"formula": "V3Al", "space_group": "Fm-3m", "share_of_atoms": 0.909, "formation_energy_eV_per_atom": -0.278, "structure_is_from": "our own calculations"}, {"formula": "VAl", "space_group": "Cmmm", "share_of_atoms": 0.091, "formation_energy_eV_per_atom": -0.31, "structure_is_from": "the Materials Project"}], "energy_above_that_mixture_meV_per_atom": 105}, "structure": {"cell": {"a": 27.333, "b": 4.317, "c": 2.573, "beta": 93.36}, "sites": [["V", "4i", 0.0915, 0, 0.5477], ["V", "4i", 0.1842, 0, 0.4681], ["V", "4i", 0.2701, 0, 0.1857], ["V", "4i", 0.4548, 0, 0.4305], ["Al", "2a", 0, 0, 0], ["Al", "4i", 0.3644, 0, 0.9329]], "relaxed_in": "r²SCAN", "before_relaxation": {"source": "a calculated one from the Alexandria database", "space_group": "Immm", "cell": {"a": 2.553, "b": 4.323, "c": 27.714}, "sites": [["V", "4i", 0, 0, 0.2742], ["V", "4i", 0, 0, 0.4548], ["V", "4j", 0.5, 0, 0.0896], ["V", "4j", 0.5, 0, 0.1811], ["Al", "2a", 0, 0, 0], ["Al", "4j", 0.5, 0, 0.3644]]}}, "notes_on_the_results": {"notes": ["The crystal's relaxation began in space group Immm with 11 atoms in the primitive cell, and didn't keep that symmetry."]}, "run_times": {"relaxation_and_ground_state": ["The learned potential PET-OMat, first guess at the structure, which DFT may not use (11 atoms): 10 s on 4 vCPUs (AMD EPYC).", "r²SCAN single point, 7 runs (11 atoms): from 16 s (384 k-points, light settings) to 51 s (576 k-points) on 4 vCPUs (Intel Xeon), summing to 3.4 min.", "r²SCAN single point, 31 runs: from 12 s (11 atoms, 405 k-points, spin-polarised, light settings) to 3.5 min (22 atoms, 400 k-points, spin-polarised) on 16 vCPUs (Intel Xeon), summing to 20 min.", "r²SCAN relaxation, 9 runs: from 19 s (11 atoms, 240 k-points, spin-polarised, 9 steps) to 2.1 min (22 atoms, 144 k-points, spin-polarised, 10 steps) on 16 vCPUs (Intel Xeon), summing to 8.5 min.", "r²SCAN single point with band energies (22 atoms, 400 k-points, bands at 228 k-points, spin-polarised): 2.2 min on 16 vCPUs (Intel Xeon).", "Together these used 8.5 vCPU-hours."]}}